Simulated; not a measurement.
{"series": "HfO2 with 1 Sr on cation sites, 1 anion vacancy and n uncompensated anion vacancies, in a cell of 32 formula units, stress-free", "what_changes": "the number n", "about": "These values are gathered from the members' own records, and the series may have further members that aren't given here. A pair of members is compared in the methods that have both. The methods disagree on it if two put it in opposite orders, each by more than any stated margin, and it's otherwise too close to tell if one is within that margin. Signs are counted likewise. A percentage is null where the mean size is within the margin. Agreement between methods doesn't show that they're right.", "quantities": [{"quantity": "the monoclinic (P2₁/c) phase's energy over the polar phase's, in meV per formula unit", "methods_and_checks": ["DFT, from structures that the learned potential PET-MAD proposed. Each semilocal functional has its own relaxations, and any other method is a single point on those of r²SCAN+rVV10. The nearest checks against measurements follow, for r²SCAN+rVV10. The tetragonal phase's energy over the monoclinic's at 0 K, against the heats of that change in hot HfO2 and ZrO2: 28% too high on 2 values (mark 30%); the change is 98% off. This missed our marks. Whether the dopants with which one lab found a high remanent polarisation (Y, La, Sr, Ba, Nd, Sm and Er) favour polar over monoclinic HfO2, at 6.25%, more than those with a low one (Al, Ga, In, Mg, Co and Ni): 42 of 42 pairs go the right way. This met our marks. The order within either group wasn't tested. Which way HfO2's phases move with more Y, Sr, Ba, Mg or Ce, against experiment: 5 of 6 go the right way. This met our marks. The wrong one is Mg's."], "members": [{"member": "n = 0 (Hf31SrO63)", "r²SCAN+rVV10": -31.2, "r²SCAN": -48.2, "PBEsol": -47.4, "LDA": -35.7, "HSE06": -57.0}, {"member": "n = 1 (Hf31SrO62)", "r²SCAN+rVV10": -27.6, "r²SCAN": -43.9, "PBEsol": -42.3, "LDA": -31.1, "HSE06": -51.5}, {"member": "n = 2 (Hf31SrO61)", "r²SCAN+rVV10": -23.9, "r²SCAN": -39.3, "PBEsol": -38.6, "LDA": -28.2, "HSE06": -46.3}], "agreement": {"margin": 2.0, "all methods": {"on_each_member's_sign": {"agree": 3, "disagree": 0}, "on_each_pair's_order": {"agree": 3, "disagree": 0}}, "r²SCAN against r²SCAN+rVV10": {"on_each_member's_sign": {"agree": 3, "disagree": 0}, "on_each_pair's_order": {"agree": 3, "disagree": 0}, "mean_difference": -16.2, "mean_absolute_difference_as_percent_of_the_mean_size": 58.9, "mean_absolute_difference_in_changes_between_members_as_percent_of_their_mean_size": 21.9}, "PBEsol against r²SCAN+rVV10": {"on_each_member's_sign": {"agree": 3, "disagree": 0}, "on_each_pair's_order": {"agree": 3, "disagree": 0}, "mean_difference": -15.2, "mean_absolute_difference_as_percent_of_the_mean_size": 55.1, "mean_absolute_difference_in_changes_between_members_as_percent_of_their_mean_size": 20.5}, "LDA against r²SCAN+rVV10": {"on_each_member's_sign": {"agree": 3, "disagree": 0}, "on_each_pair's_order": {"agree": 3, "disagree": 0}, "mean_difference": -4.1, "mean_absolute_difference_as_percent_of_the_mean_size": 14.9, "mean_absolute_difference_in_changes_between_members_as_percent_of_their_mean_size": 13.7}, "HSE06 against r²SCAN+rVV10": {"on_each_member's_sign": {"agree": 3, "disagree": 0}, "on_each_pair's_order": {"agree": 3, "disagree": 0}, "mean_difference": -24.0, "mean_absolute_difference_as_percent_of_the_mean_size": 87.2, "mean_absolute_difference_in_changes_between_members_as_percent_of_their_mean_size": 46.6}}}, {"quantity": "the tetragonal (P4₂/nmc) phase's energy over the polar phase's, in meV per formula unit", "methods_and_checks": ["DFT, from structures that the learned potential PET-MAD proposed. Each semilocal functional has its own relaxations, and any other method is a single point on those of r²SCAN+rVV10. The nearest checks against measurements follow, for r²SCAN+rVV10. The tetragonal phase's energy over the monoclinic's at 0 K, against the heats of that change in hot HfO2 and ZrO2: 28% too high on 2 values (mark 30%); the change is 98% off. This missed our marks. Whether the dopants with which one lab found a high remanent polarisation (Y, La, Sr, Ba, Nd, Sm and Er) favour polar over monoclinic HfO2, at 6.25%, more than those with a low one (Al, Ga, In, Mg, Co and Ni): 42 of 42 pairs go the right way. This met our marks. The order within either group wasn't tested. Which way HfO2's phases move with more Y, Sr, Ba, Mg or Ce, against experiment: 5 of 6 go the right way. This met our marks. The wrong one is Mg's."], "members": [{"member": "n = 0 (Hf31SrO63)", "note": "Its own record lists a doubt. The cell that is listed as tetragonal is so only on average. It has distorted with the cell's own period, and only 33% of the Hf and Zr that could have eight bonds keep them. An undistorted tetragonal phase would lie higher.", "r²SCAN+rVV10": 44.7, "r²SCAN": 43.6, "PBEsol": 39.4, "LDA": 37.6, "HSE06": 38.4}, {"member": "n = 1 (Hf31SrO62)", "note": "Its own record lists a doubt. The cell that is listed as tetragonal is so only on average. It has distorted with the cell's own period, and only 34% of the Hf and Zr that could have eight bonds keep them. An undistorted tetragonal phase would lie higher.", "r²SCAN+rVV10": 45.2, "r²SCAN": 45.9, "PBEsol": 41.0, "LDA": 36.4, "HSE06": 41.0}, {"member": "n = 2 (Hf31SrO61)", "note": "Its own record lists a doubt. The cell that is listed as tetragonal is so only on average. It has distorted with the cell's own period, and only 41% of the Hf and Zr that could have eight bonds keep them. An undistorted tetragonal phase would lie higher.", "r²SCAN+rVV10": 37.1, "r²SCAN": 38.3, "PBEsol": 34.5, "LDA": 30.0, "HSE06": 34.1}], "agreement": {"margin": 2.0, "all methods": {"on_each_member's_sign": {"agree": 3, "disagree": 0}, "on_each_pair's_order": {"agree": 2, "disagree": 0, "too_close_to_tell": 1}}, "r²SCAN against r²SCAN+rVV10": {"on_each_member's_sign": {"agree": 3, "disagree": 0}, "on_each_pair's_order": {"agree": 2, "disagree": 0, "too_close_to_tell": 1}, "mean_difference": 0.267, "mean_absolute_difference_as_percent_of_the_mean_size": 2.4, "mean_absolute_difference_in_changes_between_members_as_percent_of_their_mean_size": 28.4}, "PBEsol against r²SCAN+rVV10": {"on_each_member's_sign": {"agree": 3, "disagree": 0}, "on_each_pair's_order": {"agree": 2, "disagree": 0, "too_close_to_tell": 1}, "mean_difference": -4.03, "mean_absolute_difference_as_percent_of_the_mean_size": 9.5, "mean_absolute_difference_in_changes_between_members_as_percent_of_their_mean_size": 33.3}, "LDA against r²SCAN+rVV10": {"on_each_member's_sign": {"agree": 3, "disagree": 0}, "on_each_pair's_order": {"agree": 2, "disagree": 0, "too_close_to_tell": 1}, "mean_difference": -7.67, "mean_absolute_difference_as_percent_of_the_mean_size": 18.1, "mean_absolute_difference_in_changes_between_members_as_percent_of_their_mean_size": 21.0}, "HSE06 against r²SCAN+rVV10": {"on_each_member's_sign": {"agree": 3, "disagree": 0}, "on_each_pair's_order": {"agree": 2, "disagree": 0, "too_close_to_tell": 1}, "mean_difference": -4.5, "mean_absolute_difference_as_percent_of_the_mean_size": 10.6, "mean_absolute_difference_in_changes_between_members_as_percent_of_their_mean_size": 40.7}}}, {"quantity": "the polar phase's gap, in eV", "methods_and_checks": ["DFT, from structures that the learned potential PET-MAD proposed. Each semilocal functional has its own relaxations, and any other method is a single point on those of r²SCAN+rVV10. The gap counts a defect's level. The nearest checks against measurements follow. The HSE06 gap, against a film of Hf0.5Zr0.5O2: 6% too high on 1 value (mark 10%). This met our marks."], "members": [{"member": "n = 0 (Hf31SrO63)", "r²SCAN+rVV10": 4.16, "r²SCAN": 4.22, "PBEsol": 3.68, "LDA": 3.64, "HSE06": 5.29}, {"member": "n = 1 (Hf31SrO62)", "r²SCAN+rVV10": 1.96, "r²SCAN": 1.97, "PBEsol": 1.63, "LDA": 1.54, "HSE06": 2.62}, {"member": "n = 2 (Hf31SrO61)", "r²SCAN+rVV10": 1.81, "r²SCAN": 1.83, "PBEsol": 1.47, "LDA": 1.4, "HSE06": 2.39}], "agreement": {"margin": 0.03, "all methods": {"on_each_member's_sign": {"agree": 3, "disagree": 0}, "on_each_pair's_order": {"agree": 3, "disagree": 0}}, "r²SCAN against r²SCAN+rVV10": {"on_each_member's_sign": {"agree": 3, "disagree": 0}, "on_each_pair's_order": {"agree": 3, "disagree": 0}, "mean_difference": 0.03, "mean_absolute_difference_as_percent_of_the_mean_size": 1.1, "mean_absolute_difference_in_changes_between_members_as_percent_of_their_mean_size": 2.1}, "PBEsol against r²SCAN+rVV10": {"on_each_member's_sign": {"agree": 3, "disagree": 0}, "on_each_pair's_order": {"agree": 3, "disagree": 0}, "mean_difference": -0.383, "mean_absolute_difference_as_percent_of_the_mean_size": 14.5, "mean_absolute_difference_in_changes_between_members_as_percent_of_their_mean_size": 6.4}, "LDA against r²SCAN+rVV10": {"on_each_member's_sign": {"agree": 3, "disagree": 0}, "on_each_pair's_order": {"agree": 3, "disagree": 0}, "mean_difference": -0.45, "mean_absolute_difference_as_percent_of_the_mean_size": 17.0, "mean_absolute_difference_in_changes_between_members_as_percent_of_their_mean_size": 4.7}, "HSE06 against r²SCAN+rVV10": {"on_each_member's_sign": {"agree": 3, "disagree": 0}, "on_each_pair's_order": {"agree": 3, "disagree": 0}, "mean_difference": 0.79, "mean_absolute_difference_as_percent_of_the_mean_size": 29.9, "mean_absolute_difference_in_changes_between_members_as_percent_of_their_mean_size": 23.4}}}, {"quantity": "the barrier to uniform reversal by the tetragonal structure, in meV per formula unit", "methods_and_checks": ["DFT, from structures that the learned potential PET-MAD proposed. Each semilocal functional has its own relaxations, and any other method is a single point on those of r²SCAN+rVV10. A barrier is its top over the starting state, so it leaves out the larger climb from any lower structure on the way. Barriers have no measured values. The nearest checks against measurements follow, for r²SCAN+rVV10. The steepest slope of a uniform reversal's energy against its polarisation, on the route where it's least, against the coercive fields along c of (111) HfO2 films with Ce, Y or Zr: 7.7 times as large on 5 values (mark 50%). This missed our marks. Films switch by nuclei and moving walls."], "members": [{"member": "n = 0 (Hf31SrO63)", "r²SCAN+rVV10": 75.8, "r²SCAN": 75.0, "PBEsol": 69.3, "LDA": 67.1, "HSE06": 68.6}, {"member": "n = 1 (Hf31SrO62)", "r²SCAN+rVV10": 74.4, "r²SCAN": 69.6, "PBEsol": 68.8, "LDA": 73.1, "HSE06": 65.0}, {"member": "n = 2 (Hf31SrO61)", "note": "Its own record lists a doubt. In r²SCAN the band by the tetragonal structure settled on another way than in r²SCAN+rVV10, so its top (75.5 meV per formula unit) isn't counted as this route's barrier.", "r²SCAN+rVV10": 72.3, "PBEsol": 64.9, "LDA": 67.4, "HSE06": 64.8}], "agreement": {"margin": 2.0, "all methods": {"on_each_member's_sign": {"agree": 3, "disagree": 0}, "on_each_pair's_order": {"agree": 0, "disagree": 1, "too_close_to_tell": 2}}, "PBEsol against r²SCAN+rVV10": {"on_each_member's_sign": {"agree": 3, "disagree": 0}, "on_each_pair's_order": {"agree": 2, "disagree": 0, "too_close_to_tell": 1}, "mean_difference": -6.5, "mean_absolute_difference_as_percent_of_the_mean_size": 8.8, "mean_absolute_difference_in_changes_between_members_as_percent_of_their_mean_size": 51.4}, "LDA against r²SCAN+rVV10": {"on_each_member's_sign": {"agree": 3, "disagree": 0}, "on_each_pair's_order": {"agree": 1, "disagree": 0, "too_close_to_tell": 2}, "mean_difference": -4.97, "mean_absolute_difference_as_percent_of_the_mean_size": 6.7, "mean_absolute_difference_in_changes_between_members_as_percent_of_their_mean_size": 211.4}, "HSE06 against r²SCAN+rVV10": {"on_each_member's_sign": {"agree": 3, "disagree": 0}, "on_each_pair's_order": {"agree": 1, "disagree": 0, "too_close_to_tell": 2}, "mean_difference": -8.03, "mean_absolute_difference_as_percent_of_the_mean_size": 10.8, "mean_absolute_difference_in_changes_between_members_as_percent_of_their_mean_size": 62.9}, "r²SCAN against r²SCAN+rVV10": {"on_each_member's_sign": {"agree": 2, "disagree": 0}, "on_each_pair's_order": {"agree": 0, "disagree": 0, "too_close_to_tell": 1}, "mean_difference": -2.8, "mean_absolute_difference_as_percent_of_the_mean_size": 3.7, "mean_absolute_difference_in_changes_between_members_as_percent_of_their_mean_size": null}}}, {"quantity": "the barrier to uniform reversal across the cation planes, in meV per formula unit", "methods_and_checks": ["DFT, from structures that the learned potential PET-MAD proposed. Each semilocal functional has its own relaxations, and any other method is a single point on those of r²SCAN+rVV10. A barrier is its top over the starting state, so it leaves out the larger climb from any lower structure on the way. Barriers have no measured values. The nearest checks against measurements follow, for r²SCAN+rVV10. The steepest slope of a uniform reversal's energy against its polarisation, on the route where it's least, against the coercive fields along c of (111) HfO2 films with Ce, Y or Zr: 7.7 times as large on 5 values (mark 50%). This missed our marks. Films switch by nuclei and moving walls."], "members": [{"member": "n = 0 (Hf31SrO63)", "r²SCAN+rVV10": 161.9, "r²SCAN": 173.5, "PBEsol": 163.8, "LDA": 160.9, "HSE06": 190.7}, {"member": "n = 1 (Hf31SrO62)", "r²SCAN+rVV10": 159.5, "r²SCAN": 172.6, "PBEsol": 158.3, "LDA": 153.3, "HSE06": 189.3}, {"member": "n = 2 (Hf31SrO61)", "r²SCAN+rVV10": 158.5, "r²SCAN": 173.5, "PBEsol": 157.7, "LDA": 150.7, "HSE06": 191.4}], "agreement": {"margin": 2.0, "all methods": {"on_each_member's_sign": {"agree": 3, "disagree": 0}, "on_each_pair's_order": {"agree": 0, "disagree": 1, "too_close_to_tell": 2}}, "r²SCAN against r²SCAN+rVV10": {"on_each_member's_sign": {"agree": 3, "disagree": 0}, "on_each_pair's_order": {"agree": 0, "disagree": 0, "too_close_to_tell": 3}, "mean_difference": 13.2, "mean_absolute_difference_as_percent_of_the_mean_size": 8.3, "mean_absolute_difference_in_changes_between_members_as_percent_of_their_mean_size": 100.0}, "PBEsol against r²SCAN+rVV10": {"on_each_member's_sign": {"agree": 3, "disagree": 0}, "on_each_pair's_order": {"agree": 2, "disagree": 0, "too_close_to_tell": 1}, "mean_difference": -0.0333, "mean_absolute_difference_as_percent_of_the_mean_size": 0.8, "mean_absolute_difference_in_changes_between_members_as_percent_of_their_mean_size": 91.2}, "LDA against r²SCAN+rVV10": {"on_each_member's_sign": {"agree": 3, "disagree": 0}, "on_each_pair's_order": {"agree": 2, "disagree": 0, "too_close_to_tell": 1}, "mean_difference": -5.0, "mean_absolute_difference_as_percent_of_the_mean_size": 3.1, "mean_absolute_difference_in_changes_between_members_as_percent_of_their_mean_size": 200.0}, "HSE06 against r²SCAN+rVV10": {"on_each_member's_sign": {"agree": 3, "disagree": 0}, "on_each_pair's_order": {"agree": 0, "disagree": 0, "too_close_to_tell": 3}, "mean_difference": 30.5, "mean_absolute_difference_as_percent_of_the_mean_size": 19.1, "mean_absolute_difference_in_changes_between_members_as_percent_of_their_mean_size": 120.6}}}, {"quantity": "the barrier on the lowest free path found, in meV per formula unit", "methods_and_checks": ["DFT, from structures that the learned potential PET-MAD proposed. Each semilocal functional has its own relaxations, and any other method is a single point on those of r²SCAN+rVV10. A barrier is its top over the starting state, so it leaves out the larger climb from any lower structure on the way. On a free path the rows of atoms needn't reverse in step, so its barrier depends on the cell's size. The main method is r²SCAN+rVV10. The other methods have only the saddle that is highest in the main one. Barriers have no measured values. The nearest checks against measurements follow, for r²SCAN+rVV10. The steepest slope of a uniform reversal's energy against its polarisation, on the route where it's least, against the coercive fields along c of (111) HfO2 films with Ce, Y or Zr: 7.7 times as large on 5 values (mark 50%). This missed our marks. Films switch by nuclei and moving walls."], "members": [{"member": "n = 0 (Hf31SrO63)", "r²SCAN+rVV10": 56.1, "r²SCAN": 60.5, "PBEsol": 55.0, "LDA": 54.6, "HSE06": 65.8}, {"member": "n = 1 (Hf31SrO62)", "note": "Its own record lists a doubt. ", "r²SCAN+rVV10": 54.8, "r²SCAN": 59.0, "PBEsol": 53.6, "LDA": 53.1, "HSE06": 64.9}, {"member": "n = 2 (Hf31SrO61)", "note": "Its own record lists a doubt. r²SCAN+rVV10 found no saddle near the free path's top, which was only relaxed across PET-MAD's path, and wasn't relaxed in other functionals.", "r²SCAN+rVV10": 62.0, "HSE06": 55.1}], "agreement": {"margin": 2.0, "all methods": {"on_each_member's_sign": {"agree": 3, "disagree": 0}, "on_each_pair's_order": {"agree": 0, "disagree": 2, "too_close_to_tell": 1}}, "HSE06 against r²SCAN+rVV10": {"on_each_member's_sign": {"agree": 3, "disagree": 0}, "on_each_pair's_order": {"agree": 0, "disagree": 2, "too_close_to_tell": 1}, "mean_difference": 4.3, "mean_absolute_difference_as_percent_of_the_mean_size": 15.4, "mean_absolute_difference_in_changes_between_members_as_percent_of_their_mean_size": 236.1}, "r²SCAN against r²SCAN+rVV10": {"on_each_member's_sign": {"agree": 2, "disagree": 0}, "on_each_pair's_order": {"agree": 0, "disagree": 0, "too_close_to_tell": 1}, "mean_difference": 4.3, "mean_absolute_difference_as_percent_of_the_mean_size": 7.8, "mean_absolute_difference_in_changes_between_members_as_percent_of_their_mean_size": null}, "PBEsol against r²SCAN+rVV10": {"on_each_member's_sign": {"agree": 2, "disagree": 0}, "on_each_pair's_order": {"agree": 0, "disagree": 0, "too_close_to_tell": 1}, "mean_difference": -1.15, "mean_absolute_difference_as_percent_of_the_mean_size": 2.1, "mean_absolute_difference_in_changes_between_members_as_percent_of_their_mean_size": null}, "LDA against r²SCAN+rVV10": {"on_each_member's_sign": {"agree": 2, "disagree": 0}, "on_each_pair's_order": {"agree": 0, "disagree": 0, "too_close_to_tell": 1}, "mean_difference": -1.6, "mean_absolute_difference_as_percent_of_the_mean_size": 2.9, "mean_absolute_difference_in_changes_between_members_as_percent_of_their_mean_size": null}}}, {"quantity": "the polarisation that reverses by the tetragonal structure, in μC/cm²", "methods_and_checks": ["DFT, from structures that the learned potential PET-MAD proposed. Each semilocal functional has its own relaxations, and any other method is a single point on those of r²SCAN+rVV10. The nearest checks against measurements follow, for r²SCAN+rVV10. The polarisation by the tetragonal route, against spontaneous ones inferred from Y-doped HfO2 films: 12% off on 3 values (mark 20%). This met our marks. That polarisation, against √3 times the remanent one of (111) HfO2 films with Ce, Y or Zr: 2.1 times as large on 5 values (mark 20%); the changes are 46% off; 2 of 2 go the right way. This missed our marks. A remanent value counts only the part of a film that is polar and switches."], "members": [{"member": "n = 0 (Hf31SrO63)", "r²SCAN+rVV10": 49.3, "r²SCAN": 47.4, "PBEsol": 49.5, "LDA": 51.8}, {"member": "n = 1 (Hf31SrO62)", "r²SCAN+rVV10": 49.3, "r²SCAN": 47.5, "PBEsol": 49.7, "LDA": 51.9}, {"member": "n = 2 (Hf31SrO61)", "r²SCAN+rVV10": 48.4, "r²SCAN": 46.7, "PBEsol": 49.1, "LDA": 51.3}], "agreement": {"margin": 0.3, "all methods": {"on_each_member's_sign": {"agree": 3, "disagree": 0}, "on_each_pair's_order": {"agree": 2, "disagree": 0, "too_close_to_tell": 1}}, "r²SCAN against r²SCAN+rVV10": {"on_each_member's_sign": {"agree": 3, "disagree": 0}, "on_each_pair's_order": {"agree": 2, "disagree": 0, "too_close_to_tell": 1}, "mean_difference": -1.8, "mean_absolute_difference_as_percent_of_the_mean_size": 3.7, "mean_absolute_difference_in_changes_between_members_as_percent_of_their_mean_size": 22.2}, "PBEsol against r²SCAN+rVV10": {"on_each_member's_sign": {"agree": 3, "disagree": 0}, "on_each_pair's_order": {"agree": 2, "disagree": 0, "too_close_to_tell": 1}, "mean_difference": 0.433, "mean_absolute_difference_as_percent_of_the_mean_size": 0.9, "mean_absolute_difference_in_changes_between_members_as_percent_of_their_mean_size": 55.6}, "LDA against r²SCAN+rVV10": {"on_each_member's_sign": {"agree": 3, "disagree": 0}, "on_each_pair's_order": {"agree": 2, "disagree": 0, "too_close_to_tell": 1}, "mean_difference": 2.67, "mean_absolute_difference_as_percent_of_the_mean_size": 5.4, "mean_absolute_difference_in_changes_between_members_as_percent_of_their_mean_size": 44.4}}}, {"quantity": "the polarisation that reverses across the cation planes, in μC/cm²", "methods_and_checks": ["DFT, from structures that the learned potential PET-MAD proposed. Each semilocal functional has its own relaxations, and any other method is a single point on those of r²SCAN+rVV10. The nearest checks against measurements follow, for r²SCAN+rVV10. The polarisation by the tetragonal route, against spontaneous ones inferred from Y-doped HfO2 films: 12% off on 3 values (mark 20%). This met our marks. That polarisation, against √3 times the remanent one of (111) HfO2 films with Ce, Y or Zr: 2.1 times as large on 5 values (mark 20%); the changes are 46% off; 2 of 2 go the right way. This missed our marks. A remanent value counts only the part of a film that is polar and switches."], "members": [{"member": "n = 0 (Hf31SrO63)", "r²SCAN+rVV10": 65.7, "r²SCAN": 67.1, "PBEsol": 65.7, "LDA": 65.4}, {"member": "n = 1 (Hf31SrO62)", "r²SCAN+rVV10": 65.8, "r²SCAN": 67.1, "PBEsol": 65.7, "LDA": 65.4}, {"member": "n = 2 (Hf31SrO61)", "r²SCAN+rVV10": 65.8, "r²SCAN": 67.2, "PBEsol": 65.6, "LDA": 65.1}], "agreement": {"margin": 0.3, "all methods": {"on_each_member's_sign": {"agree": 3, "disagree": 0}, "on_each_pair's_order": {"agree": 0, "disagree": 0, "too_close_to_tell": 3}}, "r²SCAN against r²SCAN+rVV10": {"on_each_member's_sign": {"agree": 3, "disagree": 0}, "on_each_pair's_order": {"agree": 0, "disagree": 0, "too_close_to_tell": 3}, "mean_difference": 1.37, "mean_absolute_difference_as_percent_of_the_mean_size": 2.1, "mean_absolute_difference_in_changes_between_members_as_percent_of_their_mean_size": null}, "PBEsol against r²SCAN+rVV10": {"on_each_member's_sign": {"agree": 3, "disagree": 0}, "on_each_pair's_order": {"agree": 0, "disagree": 0, "too_close_to_tell": 3}, "mean_difference": -0.1, "mean_absolute_difference_as_percent_of_the_mean_size": 0.2, "mean_absolute_difference_in_changes_between_members_as_percent_of_their_mean_size": null}, "LDA against r²SCAN+rVV10": {"on_each_member's_sign": {"agree": 3, "disagree": 0}, "on_each_pair's_order": {"agree": 0, "disagree": 0, "too_close_to_tell": 3}, "mean_difference": -0.467, "mean_absolute_difference_as_percent_of_the_mean_size": 0.7, "mean_absolute_difference_in_changes_between_members_as_percent_of_their_mean_size": null}}}]}